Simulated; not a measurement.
{"material": "amorphous Y₀.₇Ta₀.₃O₁.₈ on 4H-SiC", "family": "amorphous insulators on GaN and silicon carbide", "design": {"channel": "4H-SiC", "host": "Y", "guest": "Ta", "share": 0.3, "nitrogen": 0}, "what": "one periodic stack of amorphous Y₀.₇Ta₀.₃O₁.₈ and 4H-SiC(0001), with two interfaces", "formula": "Ta10Y24C120H24O73Si120", "method": "Quenched from the melt with the learned potential PET-MAD, and partly relaxed in r²SCAN with the channel's inner planes held. The barriers use this stack's line-up, HSE06 edges for the channel, and dielectric-dependent PBE0 edges for the vibrating glass. The channel is two mirrored halves, whose backs are capped with hydrogen and face each other across a gap.", "check_against_measurements": {"summary": "Barriers for holes were compared with 18 photoemission values from three groups, mostly of simple oxides on GaN. A change of insulator within one group's values was 0.63 eV off, against 1.03 eV for predicting no change, but among the metal oxides alone it was hardly better than predicting no change. Barriers for electrons failed the same check (1.6 eV off, no better than no change), and oxynitrides, the interface's own dipole and the other properties are unchecked.", "properties": {"barrier for holes": {"bar": "missed, with an error in a change of 0.63 eV, where 0.5 was allowed and predicting no change gives 1.03", "least_change_taken_as_resolved": "0.65 eV"}}, "failed": {"barrier for electrons": "an error in a change of 1.63 eV, against a bar of 0.50 and 1.60 for predicting no change"}}, "known_limit": "Against 12 measured cases on GaN and SiC, ten of this method's conduction edges were within about 0.8 eV, as often high as low. MgO's was about 3 eV too low, and that of an oxide of Al and Ti 1.5 eV too high. So a change in the barrier for electrons between insulators was no better than predicting none.", "caveats": ["By our own rule, a cell is partly crystallised if its cations' strongest Bragg peak is over half a perfect crystal's. Glassy ones have 0.15 to 0.4 of it, and some lie between.", "The hybrid's gaps of these glasses can miss those of real films by about 2 eV either way. Silica's is 9.9 eV against a measured 8.9 (Afanas'ev and Stesmans, 2000), and MgO's barriers on GaN are 2.3 eV for holes and 0.1 for electrons, against a measured 1.2 and 2.8 (Supardan and colleagues, 2019)."], "quench_ps": 13.8, "partly_crystallised": false, "strongest_bragg_peak_of_the_cations": 0.335, "barriers_ev": {"electrons": 0.122, "holes": 2.615}, "r2scan_gap_at_one_k_point_ev": 2.443, "largest_force_left_ev_angstrom": 0.137, "structure_from_learned_potential": {"lattice_angstrom": [[9.228, 5.328, 0.0], [-9.228, 5.328, 0.0], [0.0, 0.0, 45.076]], "sites_fractional": [["Si", 0.9928, 0.4959, 0.6084], ["Si", 0.1744, 0.8406, 0.6084], ["Si", 0.9983, 0.9991, 0.6076], ["Si", 0.1655, 0.3366, 0.6087], ["Si", 0.3275, 0.6638, 0.6081], ["Si", 0.3319, 0.1712, 0.6075], ["Si", 0.5028, 0.5065, 0.6082], ["Si", 0.6718, 0.8352, 0.6079], ["Si", 0.5024, 0.9954, 0.6081], ["Si", 0.658, 0.3251, 0.6092], ["Si", 0.8312, 0.6584, 0.6096], ["Si", 0.835, 0.1657, 0.608], ["C", 0.1622, 0.6664, 0.5949], ["C", 0.3387, 0.0053, 0.5941], ["C", 0.164, 0.1677, 0.5946], ["C", 0.3325, 0.5003, 0.5941], ["C", 0.4996, 0.8287, 0.5944], ["C", 0.4989, 0.336, 0.5943], ["C", 0.6709, 0.6686, 0.5945], ["C", 0.8345, 0.0006, 0.5933], ["C", 0.6669, 0.1641, 0.5947], ["C", 0.8267, 0.4929, 0.5945], ["C", 0.0001, 0.8311, 0.5955], ["C", 0.9995, 0.3338, 0.5942], ["Si", 0.1656, 0.6665, 0.5525], ["Si", 0.3345, 0.0011, 0.5522], ["Si", 0.1661, 0.167, 0.5523], ["Si", 0.3331, 0.5, 0.5523], ["Si", 0.4999, 0.8323, 0.5523], ["Si", 0.5, 0.3339, 0.5523], ["Si", 0.6676, 0.667, 0.5524], ["Si", 0.8334, 0.0001, 0.5518], ["Si", 0.6668, 0.1664, 0.5524], ["Si", 0.8318, 0.4986, 0.5525], ["Si", 0.9997, 0.8325, 0.5527], ["Si", 0.9999, 0.3335, 0.5522], ["C", 0.1667, 0.5, 0.5383], ["C", 0.3333, 0.8333, 0.5383], ["C", 0.1667, 1.0, 0.5383], ["C", 0.3333, 0.3333, 0.5383], ["C", 0.5, 0.6667, 0.5383], ["C", 0.5, 0.1667, 0.5383], ["C", 0.6667, 0.5, 0.5383], ["C", 0.8333, 0.8333, 0.5383], ["C", 0.6667, 1.0, 0.5383], ["C", 0.8333, 0.3333, 0.5383], ["C", 0.0, 0.6667, 0.5383], ["C", 0.0, 0.1667, 0.5383], ["Si", 0.1667, 0.5, 0.4962], ["Si", 0.3333, 0.8333, 0.4962], ["Si", 0.1667, 1.0, 0.4962], ["Si", 0.3333, 0.3333, 0.4962], ["Si", 0.5, 0.6667, 0.4962], ["Si", 0.5, 0.1667, 0.4962], ["Si", 0.6667, 0.5, 0.4962], ["Si", 0.8333, 0.8333, 0.4962], ["Si", 0.6667, 1.0, 0.4962], ["Si", 0.8333, 0.3333, 0.4962], ["Si", 0.0, 0.6667, 0.4962], ["Si", 0.0, 0.1667, 0.4962], ["C", 0.1667, 0.6667, 0.4822], ["C", 0.3333, 0.0, 0.4822], ["C", 0.1667, 0.1667, 0.4822], ["C", 0.3333, 0.5, 0.4822], ["C", 0.5, 0.8333, 0.4822], ["C", 0.5, 0.3333, 0.4822], ["C", 0.6667, 0.6667, 0.4822], ["C", 0.8333, 0.0, 0.4822], ["C", 0.6667, 0.1667, 0.4822], ["C", 0.8333, 0.5, 0.4822], ["C", 0.0, 0.8333, 0.4822], ["C", 0.0, 0.3333, 0.4822], ["Si", 0.1667, 0.6667, 0.4404], ["Si", 0.3333, 0.0, 0.4404], ["Si", 0.1667, 0.1667, 0.4404], ["Si", 0.3333, 0.5, 0.4404], ["Si", 0.5, 0.8333, 0.4404], ["Si", 0.5, 0.3333, 0.4404], ["Si", 0.6667, 0.6667, 0.4404], ["Si", 0.8333, 0.0, 0.4404], ["Si", 0.6667, 0.1667, 0.4404], ["Si", 0.8333, 0.5, 0.4404], ["Si", 0.0, 0.8333, 0.4404], ["Si", 0.0, 0.3333, 0.4404], ["C", 1.0, 0.5, 0.4265], ["C", 0.1667, 0.8333, 0.4265], ["C", 0.0, 0.0, 0.4265], ["C", 0.1667, 0.3333, 0.4265], ["C", 0.3333, 0.6667, 0.4265], ["C", 0.3333, 0.1667, 0.4265], ["C", 0.5, 0.5, 0.4265], ["C", 0.6667, 0.8333, 0.4265], ["C", 0.5, 1.0, 0.4265], ["C", 0.6667, 0.3333, 0.4265], ["C", 0.8333, 0.6667, 0.4265], ["C", 0.8333, 0.1667, 0.4265], ["Si", 1.0, 0.5, 0.3845], ["Si", 0.1667, 0.8333, 0.3845], ["Si", 0.0, 0.0, 0.3845], ["Si", 0.1667, 0.3333, 0.3845], ["Si", 0.3333, 0.6667, 0.3845], ["Si", 0.3333, 0.1667, 0.3845], ["Si", 0.5, 0.5, 0.3845], ["Si", 0.6667, 0.8333, 0.3845], ["Si", 0.5, 1.0, 0.3845], ["Si", 0.6667, 0.3333, 0.3845], ["Si", 0.8333, 0.6667, 0.3845], ["Si", 0.8333, 0.1667, 0.3845], ["C", 0.1667, 0.6667, 0.3705], ["C", 0.3333, 0.0, 0.3705], ["C", 0.1667, 0.1667, 0.3705], ["C", 0.3333, 0.5, 0.3705], ["C", 0.5, 0.8333, 0.3705], ["C", 0.5, 0.3333, 0.3705], ["C", 0.6667, 0.6667, 0.3705], ["C", 0.8333, 0.0, 0.3705], ["C", 0.6667, 0.1667, 0.3705], ["C", 0.8333, 0.5, 0.3705], ["C", 0.0, 0.8333, 0.3705], ["C", 0.0, 0.3333, 0.3705], ["H", 0.1667, 0.6667, 0.3468], ["H", 0.3333, 0.0, 0.3468], ["H", 0.1667, 0.1667, 0.3468], ["H", 0.3333, 0.5, 0.3468], ["H", 0.5, 0.8333, 0.3468], ["H", 0.5, 0.3333, 0.3468], ["H", 0.6667, 0.6667, 0.3468], ["H", 0.8333, 0.0, 0.3468], ["H", 0.6667, 0.1667, 0.3468], ["H", 0.8333, 0.5, 0.3468], ["H", 0.0, 0.8333, 0.3468], ["H", 0.0, 0.3333, 0.3468], ["Si", 0.0019, 0.5032, 0.997], ["Si", 0.1689, 0.8433, 0.9994], ["Si", 0.9946, 0.0007, 0.0033], ["Si", 0.1659, 0.3351, 0.9996], ["Si", 0.3336, 0.6702, 0.0009], ["Si", 0.3386, 0.1712, 0.0018], ["Si", 0.5004, 0.5025, 0.0001], ["Si", 0.6625, 0.831, 0.9986], ["Si", 0.5037, 0.0022, 0.9986], ["Si", 0.6687, 0.3324, 0.9998], ["Si", 0.8369, 0.6668, 0.9987], ["Si", 0.8367, 0.1707, 0.9985], ["C", 0.166, 0.6718, 0.0122], ["C", 0.3369, 0.0032, 0.0138], ["C", 0.1674, 0.1678, 0.0144], ["C", 0.334, 0.5021, 0.0139], ["C", 0.5, 0.8345, 0.0141], ["C", 0.5028, 0.3376, 0.014], ["C", 0.6691, 0.6679, 0.0129], ["C", 0.828, 0.9999, 0.0138], ["C", 0.6689, 0.1672, 0.0137], ["C", 0.8363, 0.5013, 0.0132], ["C", 0.9997, 0.8346, 0.0142], ["C", 0.0008, 0.3375, 0.0133], ["Si", 0.166, 0.6674, 0.0551], ["Si", 0.3341, 0.0002, 0.0557], ["Si", 0.1669, 0.1672, 0.0561], ["Si", 0.3335, 0.5004, 0.0558], ["Si", 0.5004, 0.8338, 0.0557], ["Si", 0.5007, 0.3344, 0.0559], ["Si", 0.6673, 0.667, 0.0553], ["Si", 0.8314, 0.9999, 0.0558], ["Si", 0.6674, 0.1667, 0.0554], ["Si", 0.8343, 0.5, 0.0552], ["Si", 0.9997, 0.8328, 0.056], ["Si", 0.9995, 0.3344, 0.0552], ["C", 0.1667, 0.5, 0.0697], ["C", 0.3333, 0.8333, 0.0697], ["C", 0.1667, 1.0, 0.0697], ["C", 0.3333, 0.3333, 0.0697], ["C", 0.5, 0.6667, 0.0697], ["C", 0.5, 0.1667, 0.0697], ["C", 0.6667, 0.5, 0.0697], ["C", 0.8333, 0.8333, 0.0697], ["C", 0.6667, 1.0, 0.0697], ["C", 0.8333, 0.3333, 0.0697], ["C", 0.0, 0.6667, 0.0697], ["C", 0.0, 0.1667, 0.0697], ["Si", 0.1667, 0.5, 0.1117], ["Si", 0.3333, 0.8333, 0.1117], ["Si", 0.1667, 1.0, 0.1117], ["Si", 0.3333, 0.3333, 0.1117], ["Si", 0.5, 0.6667, 0.1117], ["Si", 0.5, 0.1667, 0.1117], ["Si", 0.6667, 0.5, 0.1117], ["Si", 0.8333, 0.8333, 0.1117], ["Si", 0.6667, 1.0, 0.1117], ["Si", 0.8333, 0.3333, 0.1117], ["Si", 0.0, 0.6667, 0.1117], ["Si", 0.0, 0.1667, 0.1117], ["C", 0.1667, 0.6667, 0.1257], ["C", 0.3333, 0.0, 0.1257], ["C", 0.1667, 0.1667, 0.1257], ["C", 0.3333, 0.5, 0.1257], ["C", 0.5, 0.8333, 0.1257], ["C", 0.5, 0.3333, 0.1257], ["C", 0.6667, 0.6667, 0.1257], ["C", 0.8333, 0.0, 0.1257], ["C", 0.6667, 0.1667, 0.1257], ["C", 0.8333, 0.5, 0.1257], ["C", 0.0, 0.8333, 0.1257], ["C", 0.0, 0.3333, 0.1257], ["Si", 0.1667, 0.6667, 0.1676], ["Si", 0.3333, 0.0, 0.1676], ["Si", 0.1667, 0.1667, 0.1676], ["Si", 0.3333, 0.5, 0.1676], ["Si", 0.5, 0.8333, 0.1676], ["Si", 0.5, 0.3333, 0.1676], ["Si", 0.6667, 0.6667, 0.1676], ["Si", 0.8333, 0.0, 0.1676], ["Si", 0.6667, 0.1667, 0.1676], ["Si", 0.8333, 0.5, 0.1676], ["Si", 0.0, 0.8333, 0.1676], ["Si", 0.0, 0.3333, 0.1676], ["C", 1.0, 0.5, 0.1814], ["C", 0.1667, 0.8333, 0.1814], ["C", 0.0, 0.0, 0.1814], ["C", 0.1667, 0.3333, 0.1814], ["C", 0.3333, 0.6667, 0.1814], ["C", 0.3333, 0.1667, 0.1814], ["C", 0.5, 0.5, 0.1814], ["C", 0.6667, 0.8333, 0.1814], ["C", 0.5, 1.0, 0.1814], ["C", 0.6667, 0.3333, 0.1814], ["C", 0.8333, 0.6667, 0.1814], ["C", 0.8333, 0.1667, 0.1814], ["Si", 1.0, 0.5, 0.2234], ["Si", 0.1667, 0.8333, 0.2234], ["Si", 0.0, 0.0, 0.2234], ["Si", 0.1667, 0.3333, 0.2234], ["Si", 0.3333, 0.6667, 0.2234], ["Si", 0.3333, 0.1667, 0.2234], ["Si", 0.5, 0.5, 0.2234], ["Si", 0.6667, 0.8333, 0.2234], ["Si", 0.5, 1.0, 0.2234], ["Si", 0.6667, 0.3333, 0.2234], ["Si", 0.8333, 0.6667, 0.2234], ["Si", 0.8333, 0.1667, 0.2234], ["C", 0.1667, 0.6667, 0.2374], ["C", 0.3333, 0.0, 0.2374], ["C", 0.1667, 0.1667, 0.2374], ["C", 0.3333, 0.5, 0.2374], ["C", 0.5, 0.8333, 0.2374], ["C", 0.5, 0.3333, 0.2374], ["C", 0.6667, 0.6667, 0.2374], ["C", 0.8333, 0.0, 0.2374], ["C", 0.6667, 0.1667, 0.2374], ["C", 0.8333, 0.5, 0.2374], ["C", 0.0, 0.8333, 0.2374], ["C", 0.0, 0.3333, 0.2374], ["H", 0.1667, 0.6667, 0.2612], ["H", 0.3333, 0.0, 0.2612], ["H", 0.1667, 0.1667, 0.2612], ["H", 0.3333, 0.5, 0.2612], ["H", 0.5, 0.8333, 0.2612], ["H", 0.5, 0.3333, 0.2612], ["H", 0.6667, 0.6667, 0.2612], ["H", 0.8333, 0.0, 0.2612], ["H", 0.6667, 0.1667, 0.2612], ["H", 0.8333, 0.5, 0.2612], ["H", 0.0, 0.8333, 0.2612], ["H", 0.0, 0.3333, 0.2612], ["O", 0.5383, 0.1959, 0.8377], ["O", 0.012, 0.5125, 0.9599], ["O", 0.5562, 0.7921, 0.9087], ["O", 0.4431, 0.6771, 0.7928], ["Ta", 0.8592, 0.0282, 0.6736], ["Ta", 0.6198, 0.8584, 0.7806], ["O", 0.5757, 0.5513, 0.746], ["Ta", 0.2074, 0.8111, 0.7253], ["Y", 0.3531, 0.2283, 0.8175], ["O", 0.5342, 0.956, 0.8019], ["O", 0.6132, 0.2366, 0.7104], ["Y", 0.1299, 0.495, 0.6777], ["O", 0.2561, 0.1263, 0.8674], ["O", 0.2046, 0.3258, 0.7478], ["O", 0.0389, 0.213, 0.8719], ["O", 0.8461, 0.1566, 0.6443], ["O", 0.0887, 0.932, 0.9122], ["O", 0.122, 0.1651, 0.8093], ["O", 0.004, 0.0081, 0.755], ["O", 0.3283, 0.1845, 0.6442], ["Y", 0.5724, 0.0323, 0.7297], ["O", 0.1619, 0.333, 0.9642], ["O", 0.6556, 0.7394, 0.8532], ["Y", 0.6939, 0.2059, 0.8008], ["O", 0.592, 0.3355, 0.8933], ["O", 0.3851, 0.8747, 0.7011], ["O", 0.0084, 0.1633, 0.6968], ["O", 0.3391, 0.6676, 0.9642], ["O", 0.3295, 0.7761, 0.8421], ["Y", 0.3728, 0.3506, 0.8899], ["O", 0.2138, 0.6591, 0.7513], ["Ta", 0.1569, 0.0565, 0.9455], ["O", 0.4115, 0.2895, 0.7108], ["O", 0.5517, 0.045, 0.8866], ["Ta", 0.0485, 0.0484, 0.8805], ["O", 0.9753, 0.4787, 0.6449], ["O", 0.8137, 0.2626, 0.8427], ["O", 0.3474, 0.5576, 0.6977], ["O", 0.8476, 0.1727, 0.9622], ["O", 0.1917, 0.9674, 0.7047], ["Y", 0.0078, 0.8181, 0.6701], ["Y", 0.9466, 0.5052, 0.7518], ["Y", 0.824, 0.7625, 0.7391], ["O", 0.342, 0.9603, 0.7534], ["O", 0.8354, 0.639, 0.646], ["Y", 0.7949, 0.4209, 0.6791], ["O", 0.7364, 0.0653, 0.7648], ["O", 0.1831, 0.5022, 0.8459], ["O", 0.6428, 0.8175, 0.9622], ["O", 0.0133, 0.5245, 0.8935], ["O", 0.1977, 0.8712, 0.6443], ["O", 0.7137, 0.3675, 0.7682], ["Y", 0.3625, 0.5526, 0.7466], ["O", 0.1638, 0.8708, 0.9629], ["O", 0.9886, 0.9934, 0.6446], ["Y", 0.0161, 0.9313, 0.8034], ["O", 0.2454, 0.9799, 0.8133], ["O", 0.5018, 0.9793, 0.6444], ["Y", 0.0373, 0.7045, 0.9261], ["O", 0.7706, 0.819, 0.7867], ["Y", 0.4064, 0.0732, 0.6713], ["Y", 0.6814, 0.4841, 0.934], ["O", 0.5087, 0.5231, 0.6443], ["Ta", 0.7205, 0.7588, 0.8913], ["Y", 0.0327, 0.2959, 0.8273], ["Ta", 0.1252, 0.6364, 0.8598], ["Y", 0.3512, 0.3715, 0.6721], ["O", 0.0746, 0.67, 0.6971], ["O", 0.175, 0.1968, 0.9174], ["Y", 0.4975, 0.7809, 0.6729], ["O", 0.7788, 0.5322, 0.7205], ["O", 0.0504, 0.6715, 0.8255], ["Ta", 0.5821, 0.3784, 0.7393], ["O", 0.8472, 0.6621, 0.9623], ["O", 0.5025, 0.5116, 0.9626], ["O", 0.8341, 0.6733, 0.9012], ["O", 0.8031, 0.2429, 0.9067], ["O", 0.9895, 0.0024, 0.9664], ["O", 0.8472, 0.9571, 0.902], ["O", 0.1961, 0.7962, 0.887], ["Y", 0.3535, 0.9814, 0.8604], ["O", 0.557, 0.8065, 0.7419], ["Y", 0.2349, 0.1334, 0.7417], ["Y", 0.2795, 0.8105, 0.795], ["O", 0.0299, 0.7577, 0.7538], ["Y", 0.6707, 0.0191, 0.9319], ["Y", 0.4273, 0.6312, 0.8401], ["O", 0.6874, 0.8507, 0.6444], ["Y", 0.0341, 0.3551, 0.9287], ["O", 0.9501, 0.3363, 0.7834], ["O", 0.1692, 0.3505, 0.6453], ["O", 0.5123, 0.0005, 0.963], ["O", 0.852, 0.8583, 0.6961], ["O", 0.9616, 0.9148, 0.8507], ["O", 0.6352, 0.3014, 0.6455], ["Ta", 0.6812, 0.2354, 0.876], ["O", 0.3126, 0.6591, 0.6444], ["O", 0.5604, 0.5664, 0.9077], ["O", 0.4352, 0.2629, 0.7698], ["O", 0.6629, 0.3295, 0.9644], ["Ta", 0.4507, 0.6337, 0.9363], ["O", 0.3373, 0.1691, 0.9647], ["O", 0.3962, 0.4162, 0.8447], ["Y", 0.9713, 0.2031, 0.7447], ["O", 0.952, 0.3838, 0.7137], ["O", 0.6903, 0.9967, 0.6947], ["O", 0.2941, 0.5039, 0.9126]]}, "structure_after_r2scan": {"lattice_angstrom": [[9.228, 5.328, 0.0], [-9.228, 5.328, 0.0], [0.0, 0.0, 45.076]], "sites_fractional": [["Si", 0.9926, 0.4951, 0.6082], ["Si", 0.1729, 0.8391, 0.6083], ["Si", 0.9972, 0.9973, 0.6075], ["Si", 0.165, 0.3354, 0.6085], ["Si", 0.3269, 0.6627, 0.6079], ["Si", 0.3316, 0.1699, 0.6074], ["Si", 0.502, 0.5049, 0.608], ["Si", 0.6705, 0.8339, 0.6078], ["Si", 0.5018, 0.9946, 0.6081], ["Si", 0.6583, 0.3251, 0.6089], ["Si", 0.8306, 0.6576, 0.6093], ["Si", 0.8344, 0.1644, 0.608], ["C", 0.1619, 0.6657, 0.5948], ["C", 0.3378, 0.004, 0.5942], ["C", 0.1634, 0.1662, 0.5947], ["C", 0.332, 0.4994, 0.594], ["C", 0.4987, 0.828, 0.5943], ["C", 0.4984, 0.335, 0.5942], ["C", 0.67, 0.6675, 0.5944], ["C", 0.8337, 0.9995, 0.5933], ["C", 0.6665, 0.1632, 0.5947], ["C", 0.827, 0.4926, 0.5943], ["C", 0.9995, 0.8303, 0.5953], ["C", 0.9989, 0.3327, 0.5943], ["Si", 0.1654, 0.6663, 0.5525], ["Si", 0.3345, 0.001, 0.5522], ["Si", 0.1659, 0.1668, 0.5523], ["Si", 0.333, 0.4998, 0.5523], ["Si", 0.4998, 0.832, 0.5523], ["Si", 0.4999, 0.3338, 0.5523], ["Si", 0.6675, 0.6668, 0.5524], ["Si", 0.8333, 0.9999, 0.5519], ["Si", 0.6668, 0.1661, 0.5525], ["Si", 0.8318, 0.4984, 0.5524], ["Si", 0.9995, 0.8322, 0.5527], ["Si", 0.9998, 0.3332, 0.5523], ["C", 0.1667, 0.5, 0.5383], ["C", 0.3333, 0.8333, 0.5383], ["C", 0.1667, 1.0, 0.5383], ["C", 0.3333, 0.3333, 0.5383], ["C", 0.5, 0.6667, 0.5383], ["C", 0.5, 0.1667, 0.5383], ["C", 0.6667, 0.5, 0.5383], ["C", 0.8333, 0.8333, 0.5383], ["C", 0.6667, 1.0, 0.5383], ["C", 0.8333, 0.3333, 0.5383], ["C", 0.0, 0.6667, 0.5383], ["C", 0.0, 0.1667, 0.5383], ["Si", 0.1667, 0.5, 0.4962], ["Si", 0.3333, 0.8333, 0.4962], ["Si", 0.1667, 1.0, 0.4962], ["Si", 0.3333, 0.3333, 0.4962], ["Si", 0.5, 0.6667, 0.4962], ["Si", 0.5, 0.1667, 0.4962], ["Si", 0.6667, 0.5, 0.4962], ["Si", 0.8333, 0.8333, 0.4962], ["Si", 0.6667, 1.0, 0.4962], ["Si", 0.8333, 0.3333, 0.4962], ["Si", 0.0, 0.6667, 0.4962], ["Si", 0.0, 0.1667, 0.4962], ["C", 0.1667, 0.6667, 0.4822], ["C", 0.3333, 0.0, 0.4822], ["C", 0.1667, 0.1667, 0.4822], ["C", 0.3333, 0.5, 0.4822], ["C", 0.5, 0.8333, 0.4822], ["C", 0.5, 0.3333, 0.4822], ["C", 0.6667, 0.6667, 0.4822], ["C", 0.8333, 0.0, 0.4822], ["C", 0.6667, 0.1667, 0.4822], ["C", 0.8333, 0.5, 0.4822], ["C", 0.0, 0.8333, 0.4822], ["C", 0.0, 0.3333, 0.4822], ["Si", 0.1667, 0.6667, 0.4404], ["Si", 0.3333, 0.0, 0.4404], ["Si", 0.1667, 0.1667, 0.4404], ["Si", 0.3333, 0.5, 0.4404], ["Si", 0.5, 0.8333, 0.4404], ["Si", 0.5, 0.3333, 0.4404], ["Si", 0.6667, 0.6667, 0.4404], ["Si", 0.8333, 0.0, 0.4404], ["Si", 0.6667, 0.1667, 0.4404], ["Si", 0.8333, 0.5, 0.4404], ["Si", 0.0, 0.8333, 0.4404], ["Si", 0.0, 0.3333, 0.4404], ["C", 1.0, 0.5, 0.4265], ["C", 0.1667, 0.8333, 0.4265], ["C", 0.0, 0.0, 0.4265], ["C", 0.1667, 0.3333, 0.4265], ["C", 0.3333, 0.6667, 0.4265], ["C", 0.3333, 0.1667, 0.4265], ["C", 0.5, 0.5, 0.4265], ["C", 0.6667, 0.8333, 0.4265], ["C", 0.5, 1.0, 0.4265], ["C", 0.6667, 0.3333, 0.4265], ["C", 0.8333, 0.6667, 0.4265], ["C", 0.8333, 0.1667, 0.4265], ["Si", 1.0, 0.5, 0.3845], ["Si", 0.1667, 0.8333, 0.3845], ["Si", 0.0, 0.0, 0.3845], ["Si", 0.1667, 0.3333, 0.3845], ["Si", 0.3333, 0.6667, 0.3845], ["Si", 0.3333, 0.1667, 0.3845], ["Si", 0.5, 0.5, 0.3845], ["Si", 0.6667, 0.8333, 0.3845], ["Si", 0.5, 1.0, 0.3845], ["Si", 0.6667, 0.3333, 0.3845], ["Si", 0.8333, 0.6667, 0.3845], ["Si", 0.8333, 0.1667, 0.3845], ["C", 0.1667, 0.6667, 0.3705], ["C", 0.3333, 0.0, 0.3705], ["C", 0.1667, 0.1667, 0.3705], ["C", 0.3333, 0.5, 0.3705], ["C", 0.5, 0.8333, 0.3705], ["C", 0.5, 0.3333, 0.3705], ["C", 0.6667, 0.6667, 0.3705], ["C", 0.8333, 0.0, 0.3705], ["C", 0.6667, 0.1667, 0.3705], ["C", 0.8333, 0.5, 0.3705], ["C", 0.0, 0.8333, 0.3705], ["C", 0.0, 0.3333, 0.3705], ["H", 0.1667, 0.6667, 0.3468], ["H", 0.3333, 0.0, 0.3468], ["H", 0.1667, 0.1667, 0.3468], ["H", 0.3333, 0.5, 0.3468], ["H", 0.5, 0.8333, 0.3468], ["H", 0.5, 0.3333, 0.3468], ["H", 0.6667, 0.6667, 0.3468], ["H", 0.8333, 0.0, 0.3468], ["H", 0.6667, 0.1667, 0.3468], ["H", 0.8333, 0.5, 0.3468], ["H", 0.0, 0.8333, 0.3468], ["H", 0.0, 0.3333, 0.3468], ["Si", 0.0015, 0.5024, 0.9973], ["Si", 0.1685, 0.8424, 0.9996], ["Si", 0.994, 0.9992, 0.0032], ["Si", 0.1658, 0.3336, 0.9999], ["Si", 0.3336, 0.6689, 0.0007], ["Si", 0.3383, 0.1702, 0.0016], ["Si", 0.5005, 0.5017, 0.0003], ["Si", 0.6623, 0.83, 0.9988], ["Si", 0.5034, 0.0012, 0.9986], ["Si", 0.6683, 0.3314, 0.9999], ["Si", 0.8366, 0.6657, 0.9987], ["Si", 0.8363, 0.1699, 0.9988], ["C", 0.1665, 0.6712, 0.012], ["C", 0.3371, 0.0028, 0.0137], ["C", 0.167, 0.1666, 0.0143], ["C", 0.3337, 0.5011, 0.0138], ["C", 0.4996, 0.8335, 0.0139], ["C", 0.5024, 0.3367, 0.0139], ["C", 0.6692, 0.6671, 0.0129], ["C", 0.828, 0.9992, 0.0137], ["C", 0.6687, 0.1665, 0.0137], ["C", 0.8357, 0.5002, 0.0132], ["C", 0.9991, 0.8336, 0.0142], ["C", 0.001, 0.3367, 0.0133], ["Si", 0.1662, 0.6674, 0.0552], ["Si", 0.3342, 0.0001, 0.0557], ["Si", 0.1668, 0.1668, 0.0561], ["Si", 0.3335, 0.5002, 0.0558], ["Si", 0.5002, 0.8335, 0.0556], ["Si", 0.5005, 0.3341, 0.0559], ["Si", 0.6673, 0.6668, 0.0553], ["Si", 0.8313, 0.9996, 0.0558], ["Si", 0.6673, 0.1664, 0.0554], ["Si", 0.8341, 0.4997, 0.0552], ["Si", 0.9995, 0.8325, 0.056], ["Si", 0.9995, 0.3342, 0.0553], ["C", 0.1667, 0.5, 0.0697], ["C", 0.3333, 0.8333, 0.0697], ["C", 0.1667, 1.0, 0.0697], ["C", 0.3333, 0.3333, 0.0697], ["C", 0.5, 0.6667, 0.0697], ["C", 0.5, 0.1667, 0.0697], ["C", 0.6667, 0.5, 0.0697], ["C", 0.8333, 0.8333, 0.0697], ["C", 0.6667, 1.0, 0.0697], ["C", 0.8333, 0.3333, 0.0697], ["C", 0.0, 0.6667, 0.0697], ["C", 0.0, 0.1667, 0.0697], ["Si", 0.1667, 0.5, 0.1117], ["Si", 0.3333, 0.8333, 0.1117], ["Si", 0.1667, 1.0, 0.1117], ["Si", 0.3333, 0.3333, 0.1117], ["Si", 0.5, 0.6667, 0.1117], ["Si", 0.5, 0.1667, 0.1117], ["Si", 0.6667, 0.5, 0.1117], ["Si", 0.8333, 0.8333, 0.1117], ["Si", 0.6667, 1.0, 0.1117], ["Si", 0.8333, 0.3333, 0.1117], ["Si", 0.0, 0.6667, 0.1117], ["Si", 0.0, 0.1667, 0.1117], ["C", 0.1667, 0.6667, 0.1257], ["C", 0.3333, 0.0, 0.1257], ["C", 0.1667, 0.1667, 0.1257], ["C", 0.3333, 0.5, 0.1257], ["C", 0.5, 0.8333, 0.1257], ["C", 0.5, 0.3333, 0.1257], ["C", 0.6667, 0.6667, 0.1257], ["C", 0.8333, 0.0, 0.1257], ["C", 0.6667, 0.1667, 0.1257], ["C", 0.8333, 0.5, 0.1257], ["C", 0.0, 0.8333, 0.1257], ["C", 0.0, 0.3333, 0.1257], ["Si", 0.1667, 0.6667, 0.1676], ["Si", 0.3333, 0.0, 0.1676], ["Si", 0.1667, 0.1667, 0.1676], ["Si", 0.3333, 0.5, 0.1676], ["Si", 0.5, 0.8333, 0.1676], ["Si", 0.5, 0.3333, 0.1676], ["Si", 0.6667, 0.6667, 0.1676], ["Si", 0.8333, 0.0, 0.1676], ["Si", 0.6667, 0.1667, 0.1676], ["Si", 0.8333, 0.5, 0.1676], ["Si", 0.0, 0.8333, 0.1676], ["Si", 0.0, 0.3333, 0.1676], ["C", 1.0, 0.5, 0.1814], ["C", 0.1667, 0.8333, 0.1814], ["C", 0.0, 0.0, 0.1814], ["C", 0.1667, 0.3333, 0.1814], ["C", 0.3333, 0.6667, 0.1814], ["C", 0.3333, 0.1667, 0.1814], ["C", 0.5, 0.5, 0.1814], ["C", 0.6667, 0.8333, 0.1814], ["C", 0.5, 1.0, 0.1814], ["C", 0.6667, 0.3333, 0.1814], ["C", 0.8333, 0.6667, 0.1814], ["C", 0.8333, 0.1667, 0.1814], ["Si", 1.0, 0.5, 0.2234], ["Si", 0.1667, 0.8333, 0.2234], ["Si", 0.0, 0.0, 0.2234], ["Si", 0.1667, 0.3333, 0.2234], ["Si", 0.3333, 0.6667, 0.2234], ["Si", 0.3333, 0.1667, 0.2234], ["Si", 0.5, 0.5, 0.2234], ["Si", 0.6667, 0.8333, 0.2234], ["Si", 0.5, 1.0, 0.2234], ["Si", 0.6667, 0.3333, 0.2234], ["Si", 0.8333, 0.6667, 0.2234], ["Si", 0.8333, 0.1667, 0.2234], ["C", 0.1667, 0.6667, 0.2374], ["C", 0.3333, 0.0, 0.2374], ["C", 0.1667, 0.1667, 0.2374], ["C", 0.3333, 0.5, 0.2374], ["C", 0.5, 0.8333, 0.2374], ["C", 0.5, 0.3333, 0.2374], ["C", 0.6667, 0.6667, 0.2374], ["C", 0.8333, 0.0, 0.2374], ["C", 0.6667, 0.1667, 0.2374], ["C", 0.8333, 0.5, 0.2374], ["C", 0.0, 0.8333, 0.2374], ["C", 0.0, 0.3333, 0.2374], ["H", 0.1667, 0.6667, 0.2612], ["H", 0.3333, 0.0, 0.2612], ["H", 0.1667, 0.1667, 0.2612], ["H", 0.3333, 0.5, 0.2612], ["H", 0.5, 0.8333, 0.2612], ["H", 0.5, 0.3333, 0.2612], ["H", 0.6667, 0.6667, 0.2612], ["H", 0.8333, 0.0, 0.2612], ["H", 0.6667, 0.1667, 0.2612], ["H", 0.8333, 0.5, 0.2612], ["H", 0.0, 0.8333, 0.2612], ["H", 0.0, 0.3333, 0.2612], ["O", 0.5409, 0.1914, 0.8377], ["O", 0.0116, 0.511, 0.9601], ["O", 0.5613, 0.7898, 0.9083], ["O", 0.4384, 0.6697, 0.7935], ["Ta", 0.856, 0.0233, 0.6733], ["Ta", 0.6167, 0.8505, 0.7813], ["O", 0.5742, 0.5464, 0.7462], ["Ta", 0.2041, 0.8069, 0.7261], ["Y", 0.3548, 0.2228, 0.8183], ["O", 0.537, 0.9496, 0.8036], ["O", 0.6068, 0.2288, 0.7101], ["Y", 0.1316, 0.4958, 0.6773], ["O", 0.26, 0.1229, 0.8675], ["O", 0.1989, 0.322, 0.7475], ["O", 0.0438, 0.209, 0.8701], ["O", 0.8444, 0.1541, 0.6445], ["O", 0.0937, 0.9325, 0.9123], ["O", 0.1264, 0.1576, 0.8075], ["O", 0.9991, 0.0015, 0.7543], ["O", 0.3285, 0.1815, 0.6442], ["Y", 0.569, 0.0258, 0.73], ["O", 0.1621, 0.3281, 0.9643], ["O", 0.6563, 0.7329, 0.8525], ["Y", 0.6947, 0.1995, 0.8011], ["O", 0.5947, 0.3315, 0.893], ["O", 0.3807, 0.8676, 0.7013], ["O", 0.007, 0.1559, 0.6965], ["O", 0.3398, 0.6642, 0.9637], ["O", 0.3276, 0.7702, 0.8429], ["Y", 0.372, 0.346, 0.8904], ["O", 0.2094, 0.652, 0.7517], ["Ta", 0.1561, 0.0561, 0.9458], ["O", 0.4082, 0.2876, 0.7113], ["O", 0.5552, 0.041, 0.8866], ["Ta", 0.0487, 0.044, 0.8803], ["O", 0.9762, 0.4791, 0.6448], ["O", 0.8166, 0.2558, 0.8425], ["O", 0.3476, 0.5548, 0.6976], ["O", 0.8473, 0.1715, 0.9624], ["O", 0.1893, 0.9632, 0.7057], ["Y", 0.005, 0.8136, 0.6704], ["Y", 0.9437, 0.4987, 0.7514], ["Y", 0.8211, 0.7588, 0.7392], ["O", 0.3437, 0.9525, 0.7541], ["O", 0.8356, 0.6397, 0.6456], ["Y", 0.7934, 0.4147, 0.6789], ["O", 0.7325, 0.0567, 0.7648], ["O", 0.1785, 0.4996, 0.8443], ["O", 0.6426, 0.8159, 0.9622], ["O", 0.0103, 0.5212, 0.8931], ["O", 0.1939, 0.8679, 0.6443], ["O", 0.711, 0.3578, 0.7675], ["Y", 0.3606, 0.5486, 0.7464], ["O", 0.163, 0.871, 0.963], ["O", 0.9853, 0.9882, 0.6445], ["Y", 0.0181, 0.9211, 0.8031], ["O", 0.2489, 0.9748, 0.8137], ["O", 0.4995, 0.9773, 0.6444], ["Y", 0.0389, 0.7046, 0.9265], ["O", 0.7695, 0.8138, 0.7868], ["Y", 0.3987, 0.0636, 0.6714], ["Y", 0.6847, 0.4811, 0.9341], ["O", 0.5061, 0.52, 0.6442], ["Ta", 0.7222, 0.7551, 0.8906], ["Y", 0.037, 0.2903, 0.826], ["Ta", 0.1201, 0.6324, 0.8593], ["Y", 0.3497, 0.3675, 0.6718], ["O", 0.0728, 0.6663, 0.6975], ["O", 0.1697, 0.193, 0.9169], ["Y", 0.496, 0.7769, 0.6729], ["O", 0.7751, 0.5259, 0.7201], ["O", 0.0488, 0.672, 0.8249], ["Ta", 0.5795, 0.3728, 0.7392], ["O", 0.8471, 0.66, 0.9622], ["O", 0.5042, 0.51, 0.9625], ["O", 0.8374, 0.6719, 0.9009], ["O", 0.8058, 0.2389, 0.9066], ["O", 0.9873, 0.9999, 0.9662], ["O", 0.8512, 0.954, 0.9012], ["O", 0.1946, 0.7915, 0.8868], ["Y", 0.3558, 0.9777, 0.8611], ["O", 0.5525, 0.7997, 0.7425], ["Y", 0.2316, 0.1337, 0.7425], ["Y", 0.2811, 0.8033, 0.7957], ["O", 0.0265, 0.7528, 0.7541], ["Y", 0.6708, 0.0168, 0.9325], ["Y", 0.4257, 0.627, 0.8414], ["O", 0.6848, 0.8486, 0.6443], ["Y", 0.0332, 0.3529, 0.93], ["O", 0.9466, 0.3284, 0.7828], ["O", 0.169, 0.3489, 0.6452], ["O", 0.5118, 0.9986, 0.9629], ["O", 0.8462, 0.852, 0.6959], ["O", 0.9649, 0.9124, 0.8499], ["O", 0.6373, 0.3033, 0.6451], ["Ta", 0.6845, 0.2313, 0.876], ["O", 0.3125, 0.658, 0.6443], ["O", 0.5635, 0.5632, 0.9075], ["O", 0.4335, 0.2589, 0.7699], ["O", 0.6629, 0.3271, 0.9643], ["Ta", 0.4554, 0.6327, 0.9365], ["O", 0.337, 0.1694, 0.9645], ["O", 0.3901, 0.4103, 0.845], ["Y", 0.9654, 0.1958, 0.744], ["O", 0.9491, 0.3777, 0.7131], ["O", 0.6888, 0.9928, 0.6951], ["O", 0.2987, 0.504, 0.9123]]}, "definitions": "The barrier for holes is the channel's valence edge less the insulator's, and that for electrons is the insulator's conduction edge less the channel's. By our own rule, the glass's valence edge passes over one filled level for every 20 anions, which in oxides usually puts it 0.2 to 0.7 eV under the highest, and with nitrogen can put it further. Its conduction edge passes over up to as many empty levels that are spread over fewer than ten atoms.", "run_times": ["r²SCAN and HSE06 on the channel's crystal (8 atoms): 8 s on 16 vCPUs (Intel Xeon).", "melt, quench and vibrations of the glass with PET-MAD, 6 runs (101 atoms): 1,270 to 1,423 s each on 4 vCPUs (AMD EPYC).", "r²SCAN relaxation of the glass in the DFT code, 6 runs (101 atoms): 115 to 1,038 s each on 16 vCPUs (AMD EPYC, Intel Xeon).", "levels of the glass in the DFT code, once with HSE06 and twice with dielectric-dependent PBE0, 6 runs (101 atoms): 307 to 433 s each on 16 vCPUs (Intel Xeon).", "melt and quench of the insulator on the channel with PET-MAD, 10 runs (275 atoms): 508 to 1,639 s each on 16 vCPUs (AMD EPYC, Intel Xeon).", "r²SCAN relaxation of the stack in the DFT code, 10 runs (371 atoms): 217 to 518 s each on 16 vCPUs (Intel Xeon)."]}